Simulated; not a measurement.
{"material": "amorphous SiO₂/largely crystalline HfO₂ with an oxide layer of 75% Al and 25% Ba", "family": "dipole layers between amorphous silica and largely crystalline hafnia", "design": {"dopant": "Ba", "codopant": "Al", "share": 75}, "added_cations_1e14_per_cm2": {"Al": 5.44, "Ba": 1.81}, "method": "Learned potentials made this structure. NEP89 quenched the two films, and PET-MAD relaxed them, and then, with every mass set to 25 u, melted the middle of the stack at 5000 K, held it at 3200 K for 4.5 ps, cooled it to 1400 K in 9 ps and then to 100 K, and relaxed it. r²SCAN at 500 eV (PAW, Γ point, dipole correction) then relaxed it for up to 12 steps, towards 0.12 eV/Å. Atoms tagged 0 stayed where the potentials put them, and those tagged 2 moved as one body. The undoped stacks' and crystalline oxides' values were calculated beforehand in the DFT code, with the same PAW files. A threshold shift is the vacuum step of a blank, which is the same stack with a layer of HfO₂, less this stack's.", "check_against_measurements": "This method missed its check: for six elements, differences between mean shifts were 0.32 V off, where 0.25 was allowed and predicting no change gives 0.44. That supports a large change's direction, and not its size. The other quantities are unchecked. Measured with Al alone, in other stacks: +40 mV for each 10¹⁴/cm² (Suarez-Segovia et al., IEEE Electron Device Letters), and +0.12 V for 0.56 nm of its oxide (Zheng et al., IEEE Transactions on Electron Devices, 2022). No measured shift was compared for Ba.", "limits": "There is no silicon channel, gate metal or fixed charge, and the layer was put at the interface by hand. The potentials have no explicit long-range electrostatics. PET-MAD's energies favour large dipoles more than r²SCAN's do, so it probably exaggerates differences between layers. The slab's free faces can set its gap. The melt's height is fixed by an assumed volume for each oxide, which the added thickness mostly repeats.", "note": "This is one small glass. Its step scatters from glass to glass by 0.6 to 1.2 V, depending on the layer, so only the mean of many is a prediction. A state's shares are as the DFT code divides it among the atoms, and another division would give other shares.", "zero_of_the_shifts": "The blank only adds HfO₂ to HfO₂, which should shift nothing, yet its vacuum step lies 0.26 ± 0.05 V from that of the stack with no layer, for an unknown cause. So the zero of these shifts is unsure by about that much, and those from the blank were mostly more negative than the measured ones.", "threshold_shift_of_all_cells_V": {"mean": -0.43, "standard_error": 0.08, "cells": 127, "mean_from_the_stack_with_no_layer": -0.165}, "r2SCAN": {"vacuum_step_hafnia_less_silica_eV": -1.017, "slab_gap_eV": 4.398, "highest_filled_state_shares": {"Si": 0.04, "O": 0.94, "Hf": 0.0, "Ba": 0.02, "Al": 0.0}, "lowest_empty_state_shares": {"Si": 0.0, "O": 0.39, "Hf": 0.6, "Ba": 0.0, "Al": 0.0}, "threshold_shift_V": -1.004, "largest_force_left_eV_per_angstrom": 0.116, "dopants": {"Al": {"effective_coordination_number": 4.1, "oxygen_bond_angstrom": 1.797, "share_of_its_oxygens_on_Si": 0.32, "share_of_its_oxygens_on_Hf": 0.73}, "Ba": {"effective_coordination_number": 5.56, "oxygen_bond_angstrom": 2.751, "share_of_its_oxygens_on_Si": 0.69, "share_of_its_oxygens_on_Hf": 0.62}}, "Si_O_Si_bridges": 40, "oxygens_on_one_Si": 16, "O_O_bonds": 0}, "structure_from_the_learned_potentials": {"cell_angstrom": [10.5, 10.5, 29.0], "elements": "Si O O Si O O Si O O O O O O O O O O O Si Si O Si O O O O Si Si O O Si O O Si Si O Si O Si Si O O O O Si Si O O O O O O O Si Si O O O Si Si Si O O Si O O O Si O O O Si O Hf Hf O Hf O O O Hf O O Hf O O O O O O Hf Hf Hf O O O O Hf O Hf Hf O O Hf Hf O O Hf O Hf Hf O Hf O Hf O Hf O O O O O Hf O O Hf O O O Hf O O O O O O O O O O O Hf O Hf Ba O Al Al O O O O O O Al Al O O Al O Al Ba O", "tags": "1101100101110010011011110110010001000101000001111001001000110110100010101112221221122122211212112222111212211222211211112211221211212112212211121111111111111111111", "positions_angstrom": [[5.937, 9.217, 11.892], [3.494, 6.896, 9.802], [6.627, 9.704, 5.586], [10.418, 2.05, 16.111], [7.476, 5.868, 12.66], [6.718, 4.893, 7.78], [4.509, 2.993, 8.493], [5.881, 2.929, 9.346], [7.6, 8.615, 7.878], [2.478, 0.202, 12.572], [5.247, 5.707, 11.331], [3.847, 6.586, 15.63], [5.556, 5.339, 5.443], [1.045, 4.351, 6.104], [3.635, 10.134, 10.165], [8.348, 3.036, 8.443], [1.243, 9.675, 5.717], [7.499, 4.562, 10.453], [1.201, 6.068, 11.33], [0.204, 8.68, 6.493], [4.634, 8.181, 11.847], [5.308, 5.932, 15.888], [4.189, 1.675, 14.519], [0.741, 7.264, 10.317], [4.457, 6.346, 7.562], [9.134, 0.539, 13.53], [4.047, 6.802, 11.31], [7.862, 9.688, 6.663], [9.864, 2.401, 6.406], [1.331, 4.606, 10.637], [4.021, 10.445, 8.603], [7.293, 3.114, 5.995], [2.915, 6.08, 5.47], [0.902, 3.05, 10.117], [3.371, 5.82, 8.625], [4.822, 3.277, 6.914], [7.117, 3.914, 9.024], [9.129, 8.845, 10.054], [1.555, 5.878, 6.359], [6.868, 5.894, 11.176], [3.652, 4.265, 9.042], [3.831, 10.454, 5.482], [1.917, 5.953, 7.94], [3.85, 1.557, 8.692], [6.113, 4.17, 6.441], [2.321, 0.324, 10.902], [6.55, 9.462, 10.361], [0.207, 6.003, 12.642], [3.528, 3.46, 16.373], [1.891, 1.73, 6.335], [5.171, 9.845, 7.621], [2.041, 1.901, 10.592], [8.015, 0.734, 7.151], [0.844, 2.901, 6.84], [0.03, 7.233, 13.796], [9.223, 9.119, 5.985], [2.683, 10.059, 7.767], [0.941, 3.118, 8.453], [0.212, 8.714, 9.727], [7.623, 8.524, 9.543], [2.395, 0.167, 6.28], [2.684, 6.321, 12.09], [9.092, 7.135, 14.495], [8.362, 2.306, 6.972], [1.024, 9.917, 10.483], [4.749, 7.971, 5.563], [0.517, 7.113, 6.102], [4.431, 6.442, 5.948], [7.227, 7.035, 10.085], [0.293, 8.938, 8.1], [10.077, 2.686, 10.884], [5.069, 9.499, 6.022], [5.594, 4.588, 15.042], [9.304, 0.197, 18.072], [6.321, 9.014, 19.336], [3.767, 9.122, 21.738], [4.885, 7.373, 22.027], [6.25, 0.37, 23.499], [2.604, 8.501, 17.656], [3.766, 5.627, 21.738], [4.882, 0.372, 22.024], [10.385, 3.777, 19.844], [5.915, 0.451, 19.655], [7.548, 9.116, 23.127], [3.767, 2.124, 21.736], [10.478, 8.94, 17.91], [9.018, 5.619, 21.738], [6.294, 2.116, 21.54], [8.692, 0.366, 23.549], [6.334, 7.149, 15.317], [9.17, 7.348, 18.406], [2.3, 9.12, 23.131], [1.398, 5.603, 19.458], [3.443, 3.874, 23.55], [0.015, 5.702, 18.044], [7.479, 3.829, 19.566], [8.692, 3.865, 23.548], [4.882, 3.875, 22.024], [8.697, 7.368, 23.555], [7.545, 2.115, 23.125], [0.55, 0.029, 13.653], [4.177, 9.295, 14.922], [5.24, 8.491, 17.611], [2.297, 2.122, 23.126], [1.39, 9.081, 19.397], [1.001, 3.873, 23.5], [9.019, 9.116, 21.738], [2.522, 8.268, 15.706], [7.62, 7.334, 19.738], [10.136, 7.368, 22.03], [10.132, 3.867, 22.025], [1.048, 9.111, 21.547], [7.547, 5.617, 23.127], [7.968, 9.23, 18.198], [5.414, 2.661, 15.681], [3.449, 7.375, 23.557], [1.345, 1.882, 19.499], [5.447, 5.561, 17.513], [1.406, 9.822, 15.228], [10.348, 0.331, 19.857], [6.296, 9.114, 21.543], [6.255, 7.368, 23.501], [4.003, 4.004, 18.182], [2.348, 3.602, 19.269], [6.251, 3.871, 23.499], [2.297, 5.623, 23.13], [5.609, 2.584, 17.769], [1.044, 2.116, 21.542], [5.059, 7.331, 19.831], [9.104, 3.971, 18.283], [6.295, 5.618, 21.542], [5.374, 0.059, 12.541], [1.045, 5.616, 21.545], [10.397, 7.363, 19.959], [6.927, 9.915, 15.537], [3.443, 0.374, 23.549], [9.017, 2.115, 21.735], [2.427, 7.433, 19.881], [1.006, 7.367, 23.506], [1.001, 0.372, 23.5], [1.212, 6.94, 14.89], [6.527, 5.597, 19.4], [0.56, 1.642, 17.601], [10.133, 0.367, 22.025], [8.611, 3.214, 12.753], [8.242, 1.815, 18.517], [3.754, 7.416, 18.561], [6.61, 2.153, 19.306], [8.044, 5.665, 17.913], [7.133, 2.126, 14.814], [3.027, 5.8, 18.214], [9.682, 3.45, 16.397], [5.034, 4.122, 19.923], [2.46, 0.296, 19.495], [5.677, 8.833, 15.884], [7.492, 7.196, 13.85], [9.319, 0.786, 16.097], [0.734, 2.029, 14.727], [7.966, 0.587, 14.857], [0.268, 8.647, 13.058], [4.074, 0.18, 13.682], [2.328, 4.408, 14.461], [7.024, 8.511, 12.835]]}, "structure_after_r2SCAN": {"cell_angstrom": [10.5, 10.5, 29.0], "elements": "Si O O Si O O Si O O O O O O O O O O O Si Si O Si O O O O Si Si O O Si O O Si Si O Si O Si Si O O O O Si Si O O O O O O O Si Si O O O Si Si Si O O Si O O O Si O O O Si O Hf Hf O Hf O O O Hf O O Hf O O O O O O Hf Hf Hf O O O O Hf O Hf Hf O O Hf Hf O O Hf O Hf Hf O Hf O Hf O Hf O O O O O Hf O O Hf O O O Hf O O O O O O O O O O O Hf O Hf Ba O Al Al O O O O O O Al Al O O Al O Al Ba O", "tags": "1101100101110010011011110110010001000101000001111001001000110110100010101112221221122122211212112222111212211222211211112211221211212112212211121111111111111111111", "positions_angstrom": [[5.922, 9.316, 11.762], [3.496, 6.925, 9.771], [6.627, 9.704, 5.586], [10.388, 2.216, 15.714], [7.499, 5.999, 12.571], [6.718, 4.893, 7.78], [4.509, 2.993, 8.493], [5.881, 2.931, 9.341], [7.6, 8.615, 7.878], [2.463, 0.252, 12.448], [5.225, 5.734, 11.307], [3.834, 6.739, 15.276], [5.556, 5.339, 5.443], [1.045, 4.351, 6.104], [3.596, 10.116, 10.136], [8.348, 3.036, 8.443], [1.243, 9.675, 5.717], [7.49, 4.603, 10.43], [1.191, 6.136, 11.261], [0.204, 8.68, 6.493], [4.655, 8.23, 11.793], [5.288, 6.088, 15.544], [4.171, 1.839, 14.237], [0.748, 7.343, 10.272], [4.457, 6.346, 7.562], [9.064, 0.629, 13.192], [4.048, 6.855, 11.278], [7.862, 9.688, 6.663], [9.864, 2.401, 6.406], [1.353, 4.678, 10.579], [4.021, 10.445, 8.603], [7.293, 3.114, 5.995], [2.915, 6.08, 5.47], [0.916, 3.106, 10.1], [3.371, 5.82, 8.625], [4.822, 3.277, 6.914], [7.117, 3.914, 9.024], [9.095, 8.879, 10.047], [1.555, 5.878, 6.359], [6.841, 5.937, 11.119], [3.652, 4.265, 9.042], [3.831, 10.454, 5.482], [1.917, 5.953, 7.94], [3.85, 1.557, 8.692], [6.113, 4.17, 6.441], [2.303, 0.384, 10.806], [6.494, 9.531, 10.222], [0.158, 6.048, 12.541], [3.543, 3.623, 16.063], [1.891, 1.73, 6.335], [5.171, 9.845, 7.621], [2.069, 1.967, 10.534], [8.015, 0.734, 7.151], [0.844, 2.901, 6.84], [-0.011, 7.323, 13.651], [9.223, 9.119, 5.985], [2.683, 10.059, 7.767], [0.941, 3.118, 8.453], [0.174, 8.775, 9.717], [7.598, 8.558, 9.516], [2.395, 0.167, 6.28], [2.66, 6.409, 12.043], [9.077, 7.257, 14.408], [8.362, 2.306, 6.972], [0.954, 10.03, 10.436], [4.749, 7.971, 5.563], [0.517, 7.113, 6.102], [4.431, 6.442, 5.948], [7.168, 7.077, 10.029], [0.293, 8.938, 8.1], [10.113, 2.752, 10.891], [5.069, 9.499, 6.022], [5.603, 4.752, 14.697], [9.328, 0.375, 17.693], [6.369, 9.195, 18.963], [3.841, 9.301, 21.33], [4.959, 7.552, 21.619], [6.324, 0.55, 23.091], [2.641, 8.684, 17.318], [3.84, 5.806, 21.33], [4.956, 0.551, 21.616], [10.427, 3.958, 19.428], [5.949, 0.629, 19.281], [7.622, 9.295, 22.72], [3.841, 2.303, 21.328], [10.51, 9.129, 17.511], [9.092, 5.798, 21.331], [6.368, 2.295, 21.133], [8.766, 0.545, 23.142], [6.307, 7.324, 15.052], [9.211, 7.529, 17.984], [2.374, 9.3, 22.724], [1.427, 5.796, 19.062], [3.517, 4.053, 23.143], [0.053, 5.858, 17.63], [7.562, 4.02, 19.166], [8.766, 4.044, 23.14], [4.956, 4.054, 21.616], [8.771, 7.547, 23.148], [7.619, 2.295, 22.717], [0.467, 0.121, 13.36], [4.155, 9.453, 14.658], [5.236, 8.659, 17.29], [2.371, 2.302, 22.719], [1.432, 9.27, 19.003], [1.075, 4.052, 23.092], [9.093, 9.295, 21.33], [2.505, 8.42, 15.399], [7.683, 7.511, 19.331], [10.21, 7.547, 21.622], [10.206, 4.047, 21.617], [1.122, 9.29, 21.139], [7.621, 5.796, 22.72], [7.997, 9.424, 17.823], [5.413, 2.834, 15.356], [3.523, 7.554, 23.15], [1.377, 2.08, 19.093], [5.464, 5.728, 17.156], [1.343, 9.944, 14.938], [10.399, 0.52, 19.452], [6.37, 9.293, 21.135], [6.329, 7.547, 23.093], [4.036, 4.191, 17.846], [2.397, 3.796, 18.933], [6.325, 4.05, 23.091], [2.371, 5.802, 22.722], [5.647, 2.759, 17.414], [1.118, 2.295, 21.135], [5.12, 7.49, 19.457], [9.143, 4.148, 17.866], [6.369, 5.797, 21.134], [5.339, 0.173, 12.341], [1.119, 5.796, 21.137], [10.452, 7.532, 19.534], [6.917, 10.052, 15.246], [3.517, 0.553, 23.141], [9.09, 2.294, 21.327], [2.477, 7.626, 19.521], [1.08, 7.546, 23.098], [1.075, 0.552, 23.092], [1.19, 7.05, 14.704], [6.593, 5.778, 19.0], [0.552, 1.896, 17.199], [10.207, 0.546, 21.617], [8.738, 3.486, 12.792], [8.263, 1.984, 18.134], [3.796, 7.597, 18.219], [6.646, 2.346, 18.947], [8.079, 5.844, 17.496], [7.122, 2.26, 14.509], [3.062, 5.99, 17.848], [9.626, 3.622, 15.915], [5.13, 4.27, 19.537], [2.491, 0.499, 19.059], [5.653, 8.996, 15.584], [7.511, 7.368, 13.686], [9.316, 0.941, 15.721], [0.694, 2.164, 14.326], [7.922, 0.71, 14.512], [0.188, 8.698, 12.842], [4.034, 0.324, 13.464], [2.304, 4.523, 14.198], [7.079, 8.669, 12.654]]}, "run_times": ["melt and quench of 2 cells with the learned potential PET-MAD, 64 runs (163 atoms): 2,420 to 5,878 s each on 4 vCPUs (AMD EPYC, Intel Xeon).", "r²SCAN relaxation, 127 runs (163 atoms): 106 to 1,000 s each on 16 vCPUs (AMD EPYC, Intel Xeon).", "HSE06 single point, 4 runs (163 atoms): 404 to 1,352 s each on 16 vCPUs (AMD EPYC, Intel Xeon)."]}